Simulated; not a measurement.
{"formula": "La2Mn3Cu9P7", "space_group": "P-6", "property": "optical response and colour of a metal", "method": {"name": "r²SCAN", "program": "dft", "known_error": "In our tests on 21 metals, its reflectance near 633 nm missed the measured one by 4 percentage points in the median, but by 19 to 28 in copper, TiN and AuAl₂, and in an earlier test by 38 in VN."}, "notes": ["The spectrum is that of independent particles, without local fields or spin–orbit coupling. The free electrons' damping isn't calculated, but taken as 0.1 eV. The transitions between bands are smeared by 0.1 eV, and their lifetimes, which would smooth peaks and dips, are left out.", "A reflectance is a flat surface's at normal incidence, and the colour is that of its mirror reflection in daylight. They and ε are means over polarisations. The film is free-standing and has that mean ε, and the sunlight is AM1.5G. The sphere is far smaller than the wavelength, and a value for a range is a mean over photon energy.", "The lowest plasmon is taken as the first energy at which ε₁ rises through zero with an ε₂ under 2, or under 5 if that zero is sharp. The strongest peak of energy loss can lie far higher. Over 8 eV ε₁ often grazes zero, so the plasmon can be many eV wide, and another zero could have counted. Its energy hasn't been tested against measurement.", "The remaining notes are on the crystal's structure and ground state.", "r²SCAN can give a metal moments that are too large, or that the real one lacks, and can choose the wrong order."], "caution": "The crystal's structure or ground state is in some doubt; see the notes after the results.", "values": {"unscreened_plasma_energy_of_free_electrons_eV": 1.09, "least_unscreened_plasma_energy_over_polarisations_eV": 0.74, "polarisation_of_plasmon_and_onset": "along c", "lowest_plasmon_eV": 16.53, "interband_onset_eV": null, "reflectance_percent": {"450 nm": 48, "550 nm": 50, "633 nm": 50, "650 nm": 50}, "permittivity_at_633_nm": {"ε1": 13, "ε2": 22}, "interband_ε2": {"0.5 eV": 11, "0.75 eV": 11, "1 eV": 13, "1.25 eV": 18, "1.5 eV": 20, "2 eV": 22, "3 eV": 16, "5 eV": 8.4}, "colour_CIELAB": {"L*": 76, "a*": -1, "b*": 2, "C*": 2}, "sunlight_absorbed_by_an_opaque_piece_percent": 51, "daylight_through_a_10_nm_film_percent": 20, "width_of_hyperbolic_range_eV": 0.0, "absorption_of_a_small_sphere_in_water_um2_per_um3": {"400 to 700 nm": 11, "700 to 1350 nm": 2.9}, "mean_interband_ε2_from_800_to_2500_nm": 15}, "structure": {"cell": {"a": 9.596, "c": 3.894}, "sites": [["La", "1a", 0, 0, 0], ["La", "1d", "1/3", "2/3", 0.5], ["Mn", "3j", 0.4497, 0.212, 0], ["Cu", "3j", 0.0888, 0.7098, 0], ["Cu", "3k", 0.0345, 0.2811, 0.5], ["Cu", "3k", 0.5078, 0.4532, 0.5], ["P", "1f", "2/3", "1/3", 0.5], ["P", "3j", 0.076, 0.4464, 0], ["P", "3k", 0.2517, 0.2195, 0.5]], "relaxed_in": "r²SCAN", "starting_structure": "a measured one from the Crystallography Open Database"}, "ground_state": {"method": "r²SCAN", "program": "dft", "energy_above_hull_meV_per_atom": 0, "magnetic_order": "ferrimagnetic", "kind_of_order_is_decided_in_this_method": false}, "notes_on_the_results": {"notes": ["The free electrons' plasma energy is 1.09 eV (0.8 across c and 1.5 along c). The plasmon is given for light polarised along c, where the crystal conducts best. That polarisation's ε₁ first rises through zero at 0.32 eV, but with an ε₂ of 21 that is too damped to count as a plasmon. The lowest zero that is sharp, or has little loss, is the plasmon at 16.53 eV.", "Up to 8 eV, the mean ε₂ of the transitions between bands has a local peak of 22 at 2.1 eV. For light polarised along c, the ε₂ of the transitions between bands is already over 1 at 0.3 eV, the lowest energy that is looked at, so no onset is given. A clear window, in which it stays under 1 just above the plasmon, is looked for only where the plasmon lies under 5 eV.", "The absorption of a small sphere of it in water has no strong, clear peak between 0.5 and 5 eV, but rises to 48 μm² per μm³ by 5 eV. The sphere's plasmon needs ε₁ near −3.5 and a small ε₂.", "From 3.67 eV to 4.36 eV, ε₁ is negative for one polarisation and positive for another, and that is the widest of several such stretches. But to count as hyperbolic it has to be larger in size than ε₂ in both, and no such range is 0.05 eV wide. Within that stretch it comes nearest at 4.08 eV, where ε is 1.4 + 10i across c and −0.38 + 11i along c.", "r²SCAN puts the filled d bands of Cu too high, so any transitions from them begin too low, in a true metal by some tenths of an eV. These are the figures of the magnetic order that is given, and can change much with that order. The plasma energy and colour can be far off if the moments are false. Its magnetic order, with its orbitals, has less symmetry than the structure, and so adds to any difference between polarisations. Domains, or warmth, would average that part out. r²SCAN misplaces the f levels of La, so the transitions from or to them are unreliable.", "The remaining notes are on the crystal's structure and ground state.", "The magnetic order is undecided, since the lowest states are too close to rank with confidence.", "A non-collinear magnetic order, of which none was calculated, is likely to be lower.", "In its magnetic order, a distortion shifts atoms by up to 0.03 Å, which is averaged out in the structure that is given."]}, "run_times": {"this_property": ["r²SCAN single point with independent-particle optics (21 atoms, 468 k-points, 134 empty bands, spin-polarised): 5.0 h on 16 vCPUs (AMD EPYC)."]}}